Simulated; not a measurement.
{"formula": "Cu2NiGeSe4", "space_group": "C2", "property": "band gap", "method": {"name": "HSE06, without phonons or spin–orbit coupling", "program": "dft", "known_error": "In our tests on 44 magnetic insulators of 3d metals, HSE06 missed the measured gap, mostly an edge of absorption, by 0.7 eV on average, and was usually too wide."}, "notes": ["Whether the gap is direct is judged in the zone of the magnetic cell, which is twice as large as the crystal's primitive cell and folds its bands.", "HSE06 can open a false gap in a magnetic chalcogenide, pnictide or intermetallic compound of V, Cr, Fe, Co or Ni that is really a metal, or make a real gap far too wide: in one of our tests three times the measured one.", "The remaining notes are on the crystal's structure and ground state.", "r²SCAN can give a metal moments that are too large, or that the real one lacks, and can choose the wrong order."], "caution": "The crystal's structure or ground state is in some doubt; see the notes after the results.", "structure": {"cell": {"a": 12.202, "b": 5.554, "c": 11.125, "beta": 116.73}, "sites": [["Cu", "4c", 0.2492, 0, 0.1273], ["Cu", "4c", 0.2493, 0.4982, 0.3752], ["Ni", "4c", 0.012, 0.0039, 0.7569], ["Ge", "2a", 0, 0.5159, 0], ["Ge", "2b", 0, 0.4862, 0.5], ["Se", "4c", 0.1254, 0.2358, 0.4334], ["Se", "4c", 0.1247, 0.7453, 0.6851], ["Se", "4c", 0.125, 0.7587, 0.1941], ["Se", "4c", 0.1284, 0.2589, 0.9431]], "relaxed_in": "r²SCAN", "starting_structure": "a calculated one from the Alexandria database"}, "values": {"band_gap_eV": 0.77, "gap_type": "indirect", "least_direct_gap_eV": 1.08}, "ground_state": {"method": "r²SCAN", "program": "dft", "energy_above_hull_meV_per_atom": 30, "band_gap_eV": 0.0, "magnetic_order": "antiferromagnetic"}, "notes_on_the_results": {"notes": ["The structure was relaxed as a metal's, since r²SCAN leaves it no gap.", "The remaining notes are on the crystal's structure and ground state.", "The crystal's relaxation began in space group I-42m with 8 atoms in the primitive cell, and didn't keep that symmetry.", "The ground state's bands, in r²SCAN, touch or overlap only slightly, and that functional can close a real gap."]}, "run_times": {"this_property": ["HSE06 single point with band energies, 2 runs (32 atoms, 10 k-points, bands at 8 k-points, spin-polarised): 2.8 to 3.3 min each on 32 vCPUs (AMD EPYC).", "PBEsol+U single point, 2 runs (32 atoms, 9 k-points, spin-polarised): 46 s each on 4 vCPUs (AMD EPYC).", "PBEsol+U search for the lowest filling of the orbitals (32 atoms, 9 k-points, spin-polarised, light settings): 2.5 min on 16 vCPUs (AMD EPYC).", "Together these used 4.0 vCPU-hours."]}}